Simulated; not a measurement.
{"material": "amorphous B₇₃H₂₇ at 1.311 g/cm³", "family": "covalent amorphous films", "design": {"base": "B", "second": "H", "second_percent": 27, "third": null, "third_percent": 0, "fourth": null, "fourth_percent": 0, "packing": 62}, "nominal_atomic_percent": {"B": 73.0, "H": 27.0}, "method": "One cell of this glass, which learned potentials quenched from the melt and DFT then relaxed. One cell's values scatter about the glass's. Springs hindered gas molecules from forming while it was hot, and where there is Si they also hinder any O from bonding to C or H. The density is an input. So fast a quench leaves far more dangling bonds than a real film has, and the composition may really crystallise or unmix. VASP then calculated the cells in r²SCAN+rVV10 at one k-point, without spin. A cell counts as relaxed if no force is over 0.15 eV/Å. A learned potential proposes how the ions follow a strain or a field, and directions in which it slides are pinned. That can leave one cell's modulus a fifth too high. The moduli are Voigt's averages, an upper bound. Neighbours are counted within 0.4 Å of the sum of their covalent radii but not across four-membered rings, and their means are over the atoms other than hydrogen. The mean bond length averages each kind of bond's median, and leaves out bonds to hydrogen. The formation energy is from the elements' crystals and molecules, whose runs had their own cutoff and k-meshes, with no correction. The electrons' responses are plain r²SCAN's. The spectrum is of independent electrons on a finer mesh, with the empty bands raised by HSE06's shift. The index is at 633 nm, from ε∞ in a finite field, with that spectrum's dispersion. A defect's absorption can pull a cell's index below √ε∞.", "check_against_measurements": {"summary": "Against measurements on deposited films, at their measured densities, this method's mean error, and its root-mean-square error in a change, were: Young's modulus 15% high and 31% (9 cases, and 4 with no value); index 31% high and 76% (10 cases, and 7 with no value); dielectric constant κ 4% low and 23% (13 cases, and 1 with no value). Over amorphous materials of all sorts, they were 1% high and 2% for 50 bond lengths, and 1% high and 13% for 53 coordination numbers. The index did no better than predicting no change. No formation energy or thermal conductivity was compared.", "properties": {"Young's modulus": {"bar": "missed, with an error in a change of 31%, against a bar of 22% and 143% for predicting no change", "least_change_taken_as_resolved": "37%"}, "dielectric constant κ": {"bar": "missed, with an error in a change of 23%, against a bar of 15% and 40% for predicting no change", "least_change_taken_as_resolved": "27%"}, "mean bond length": {"bar": "missed, with an error in a change of 2.7% among films, against a bar of 2% and 22% for predicting no change", "least_change_taken_as_resolved": "4%"}, "mean coordination number": {"bar": "missed, with an error in a change of 13% (15% among films), against a bar of 10% and 69% for predicting no change", "least_change_taken_as_resolved": "17%"}}, "failed": {"refractive index": "an error in a change of 76%, against a bar of 3.5% and 18% for predicting no change"}}, "atoms_in_the_cell": {"B": 89, "H": 33}, "density_g_per_cm3": 1.311, "youngs_modulus_gpa": 65.249, "mean_coordination": 6.022, "mean_bond_length_angstrom": 1.801, "formation_energy_ev_per_atom": 0.118, "pressure_gpa": -2.51, "bulk_modulus_gpa": 31.539, "shear_modulus_gpa": 28.242, "hse06_gap_between_levels_at_gamma_ev": 1.718, "failures": ["It gave no response to a field. Its ε∞ was very uneven or far too large, as a level in the gap can make it, and is left out."], "structure_from_the_learned_potential": {"cubic_cell_side_angstrom": 10.803, "positions_angstrom": {"B": [[5.189, 7.65, 8.595], [2.375, 5.07, 0.445], [9.279, 8.891, 9.108], [1.126, 3.499, 5.847], [1.792, 0.836, 8.129], [3.454, 9.823, 9.977], [1.249, 0.663, 6.353], [8.981, 10.206, 3.315], [10.403, 10.348, 6.465], [10.167, 1.9, 4.094], [2.027, 7.439, 7.027], [1.347, 5.269, 1.808], [6.834, 7.565, 7.974], [1.205, 1.207, 4.145], [3.871, 7.546, 7.383], [4.792, 8.745, 9.929], [2.747, 3.099, 6.411], [2.859, 1.296, 6.658], [9.581, 1.01, 5.718], [10.517, 9.256, 3.639], [0.175, 6.726, 10.611], [1.538, 2.453, 9.059], [1.67, 2.312, 2.609], [1.906, 5.389, 3.498], [9.741, 9.135, 7.473], [2.345, 10.03, 8.634], [1.512, 5.763, 9.865], [7.935, 6.016, 2.658], [0.782, 7.415, 5.727], [0.663, 9.803, 5.11], [1.961, 1.973, 5.342], [7.898, 1.539, 5.626], [1.004, 5.33, 8.221], [0.098, 1.499, 9.011], [9.984, 5.084, 4.654], [0.631, 6.373, 4.403], [10.09, 7.481, 6.588], [1.187, 6.791, 2.725], [7.924, 7.814, 9.307], [2.706, 8.937, 7.348], [1.419, 8.375, 8.527], [10.5, 3.342, 6.873], [1.142, 3.889, 2.907], [8.175, 6.199, 8.412], [7.933, 9.078, 7.815], [10.584, 7.984, 8.319], [3.086, 6.399, 10.17], [9.633, 5.764, 10.715], [9.147, 4.293, 6.08], [0.407, 1.136, 2.761], [4.696, 7.012, 10.191], [9.539, 7.143, 9.429], [4.186, 9.337, 8.303], [4.083, 6.29, 8.697], [3.272, 8.178, 0.062], [1.83, 9.206, 10.104], [8.541, 7.141, 5.561], [9.771, 2.333, 8.078], [10.337, 3.736, 3.602], [8.813, 8.81, 6.091], [9.013, 5.903, 6.766], [8.801, 3.726, 4.422], [9.514, 9.975, 4.994], [10.172, 6.284, 7.987], [7.358, 6.44, 6.713], [2.295, 6.617, 8.542], [1.703, 7.499, 10.026], [0.816, 4.566, 4.573], [10.663, 6.355, 1.528], [10.75, 5.007, 9.6], [9.046, 5.591, 1.468], [1.709, 8.779, 6.026], [0.083, 3.393, 8.766], [0.281, 1.987, 5.698], [9.153, 7.16, 2.261], [7.222, 8.137, 6.336], [9.422, 1.017, 2.71], [1.072, 10.367, 3.437], [8.802, 2.644, 6.674], [10.504, 7.548, 3.33], [1.47, 3.783, 7.608], [9.062, 6.577, 3.971], [8.995, 4.789, 3.144], [2.882, 2.384, 8.007], [8.73, 0.797, 4.307], [10.461, 10.419, 2.309], [10.483, 4.384, 1.921], [7.687, 3.309, 5.595], [10.655, 1.021, 7.246]], "H": [[4.887, 10.107, 7.732], [10.264, 3.598, 1.052], [10.481, 9.992, 1.208], [4.28, 7.226, 6.309], [8.816, 1.639, 1.901], [3.723, 0.013, 10.572], [2.721, 2.013, 2.167], [5.477, 6.524, 0.142], [3.626, 3.792, 6.015], [7.343, 7.927, 10.331], [6.757, 6.107, 2.661], [8.04, 9.582, 2.962], [7.808, 5.201, 8.962], [6.571, 3.702, 5.67], [3.803, 0.624, 6.422], [9.46, 9.731, 9.925], [7.396, 10.133, 7.974], [1.927, 7.696, 2.518], [10.565, 0.817, 9.921], [2.146, 10.031, 3.039], [5.698, 9.283, 10.474], [4.359, 5.203, 8.296], [1.987, 2.66, 10.144], [3.902, 2.548, 8.588], [7.116, 0.884, 6.253], [1.013, 9.744, 10.767], [3.267, 8.229, 1.248], [8.502, 2.363, 8.092], [8.806, 8.145, 1.704], [3.12, 4.158, 0.413], [6.543, 5.637, 6.4], [3.06, 5.422, 3.801], [6.316, 8.617, 5.731]]}}, "structure_relaxed_by_dft": {"cubic_cell_side_angstrom": 10.803, "positions_angstrom": {"B": [[5.191, 7.7, 8.593], [2.391, 5.349, 0.566], [9.255, 8.909, 9.214], [1.097, 3.507, 5.872], [1.815, 0.824, 8.035], [3.483, 9.916, 9.953], [1.288, 0.675, 6.156], [8.965, 10.189, 3.233], [10.046, 10.273, 6.409], [10.246, 1.853, 4.045], [1.952, 7.496, 7.187], [1.381, 5.152, 1.908], [6.821, 7.593, 8.032], [1.091, 0.99, 4.312], [3.796, 7.481, 7.458], [4.821, 8.835, 9.911], [2.742, 3.144, 6.382], [2.872, 1.337, 6.558], [9.392, 1.046, 5.697], [10.442, 9.15, 3.664], [0.201, 6.865, 10.724], [1.479, 2.421, 8.955], [1.906, 2.15, 3.121], [1.992, 5.349, 3.566], [9.674, 9.125, 7.563], [2.347, 10.066, 8.639], [1.527, 5.799, 9.914], [7.986, 5.511, 2.804], [0.724, 7.398, 5.793], [0.625, 9.852, 5.178], [1.996, 2.071, 5.203], [7.801, 1.722, 5.379], [1.166, 5.257, 8.301], [0.026, 1.459, 8.831], [10.132, 5.23, 4.643], [0.726, 6.338, 4.457], [10.044, 7.473, 6.669], [1.194, 6.709, 2.758], [7.888, 7.833, 9.372], [2.683, 8.945, 7.375], [1.366, 8.492, 8.607], [10.414, 3.312, 6.733], [1.287, 3.795, 3.04], [8.053, 6.237, 8.416], [7.879, 9.101, 7.914], [10.566, 8.021, 8.426], [3.134, 6.468, 10.176], [9.712, 5.771, 10.666], [9.049, 4.368, 6.021], [0.528, 1.0, 2.806], [4.754, 7.137, 10.199], [9.567, 7.237, 9.573], [4.171, 9.356, 8.297], [4.193, 6.286, 8.785], [3.367, 8.258, 0.078], [1.868, 9.231, 10.131], [8.466, 7.185, 5.612], [9.711, 2.371, 7.947], [10.367, 3.605, 3.631], [8.795, 8.864, 6.198], [8.959, 5.938, 6.851], [8.685, 4.553, 4.213], [9.396, 10.034, 4.902], [10.015, 6.305, 8.123], [7.268, 6.508, 6.708], [2.389, 6.509, 8.509], [1.728, 7.532, 10.153], [0.855, 4.562, 4.6], [10.684, 6.261, 1.576], [10.703, 5.013, 9.427], [9.152, 5.357, 1.403], [1.675, 8.763, 6.084], [0.043, 3.365, 8.68], [0.249, 1.981, 5.616], [9.055, 6.843, 2.357], [7.183, 8.201, 6.368], [9.532, 1.004, 2.659], [1.042, 10.188, 3.428], [8.714, 2.72, 6.471], [10.417, 7.382, 3.356], [1.555, 3.739, 7.614], [8.873, 6.474, 4.077], [9.158, 4.197, 2.612], [2.879, 2.375, 7.958], [8.73, 0.854, 4.184], [10.483, 10.328, 2.297], [10.684, 4.149, 1.842], [7.667, 3.503, 5.334], [10.604, 1.009, 7.065]], "H": [[4.846, 10.107, 7.67], [10.691, 3.372, 0.934], [10.5, 9.902, 1.196], [4.17, 7.074, 6.398], [8.985, 1.653, 1.814], [3.729, 0.102, 10.565], [2.99, 1.822, 2.725], [5.494, 6.63, 0.177], [3.605, 3.858, 5.982], [7.3, 7.916, 10.396], [6.822, 5.434, 2.587], [8.017, 9.614, 2.81], [7.685, 5.262, 8.998], [6.55, 3.901, 5.409], [3.846, 0.709, 6.308], [9.448, 9.763, 10.011], [7.362, 10.169, 8.05], [1.891, 7.629, 2.491], [10.475, 0.783, 9.736], [2.13, 9.822, 3.109], [5.739, 9.37, 10.442], [4.524, 5.191, 8.45], [1.844, 2.632, 10.081], [3.896, 2.491, 8.562], [6.925, 1.151, 5.975], [1.084, 9.776, 0.02], [3.404, 8.322, 1.261], [8.436, 2.411, 7.897], [8.563, 7.759, 1.78], [3.564, 5.398, 0.865], [6.431, 5.759, 6.33], [3.157, 5.412, 3.801], [6.286, 8.683, 5.752]]}}, "run_times": ["melt and quenches on learned NEPs in LAMMPS, and an anneal on PET-MAD-S 1.6, 6 runs (122 atoms): 5,462 to 7,331 s each on 4 vCPUs (AMD EPYC).", "r²SCAN+rVV10 relaxation in VASP, 3 runs (122 atoms): 721 to 1,411 s each on 16 vCPUs (AMD EPYC, Intel Xeon).", "r²SCAN response to a field in VASP, 3 runs (122 atoms): 459 to 1,685 s each on 16 vCPUs (AMD EPYC, Intel Xeon).", "r²SCAN response to a field in VASP (again, by damped steps, as the Born charges had missed their sum rule), 3 runs (122 atoms): 1,265 to 2,223 s each on 16 vCPUs (AMD EPYC, Intel Xeon).", "r²SCAN+rVV10 force constants in VASP, 2 runs (122 atoms): 764 to 946 s each on 16 vCPUs (AMD EPYC).", "r²SCAN+rVV10 elastic constants in VASP, 3 runs (122 atoms): 873 to 2,315 s each on 16 vCPUs (AMD EPYC, Intel Xeon).", "HSE06 levels in VASP, 3 runs (122 atoms): 57 to 78 s each on 16 vCPUs (AMD EPYC, Intel Xeon).", "r²SCAN optical spectrum in VASP, 3 runs (122 atoms): 273 to 320 s each on 16 vCPUs (AMD EPYC, Intel Xeon).", "r²SCAN+rVV10 force constants in VASP, with no result: 449 s on 16 vCPUs (AMD EPYC)."]}